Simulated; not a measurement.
{"formula": "Cu3GeSe2S2", "space_group": "Fmm2", "property": "optical response and colour of a metal", "method": {"name": "r²SCAN", "program": "dft", "known_error": "In our tests on 21 metals, its reflectance near 633 nm missed the measured one by 4 percentage points in the median, but by 19 to 28 in copper, TiN and AuAl₂, and in an earlier test by 38 in VN."}, "notes": ["The spectrum is that of independent particles, without local fields or spin–orbit coupling. The free electrons' damping isn't calculated, but taken as 0.1 eV. The transitions between bands are smeared by 0.1 eV, and their lifetimes, which would smooth peaks and dips, are left out.", "A reflectance is a flat surface's at normal incidence, and the colour is that of its mirror reflection in daylight. They and ε are means over polarisations. The film is free-standing and has that mean ε, and the sunlight is AM1.5G. The sphere is far smaller than the wavelength, and a value for a range is a mean over photon energy. The dip is the lowest clear local minimum from 390 to 750 nm, and its place is only rough.", "r²SCAN puts the filled d bands of Cu too high, so any transitions from them begin too low, in a true metal by some tenths of an eV.", "The lowest plasmon is taken as the first energy at which ε₁ rises through zero with an ε₂ under 2, or under 5 if that zero is sharp. The strongest peak of energy loss can lie far higher."], "structure": {"cell": {"a": 7.489, "b": 7.654, "c": 10.858}, "sites": [["Cu", "4a", 0, 0, 0], ["Cu", "8b", 0.25, 0.25, 0.2266], ["Ge", "4a", 0, 0, 0.4913], ["Se", "8c", 0, 0.2459, 0.8628], ["S", "8d", 0.2458, 0, 0.6147]], "relaxed_in": "r²SCAN", "starting_structure": "a calculated one from the Open Quantum Materials Database"}, "values": {"unscreened_plasma_energy_of_free_electrons_eV": 2.87, "least_unscreened_plasma_energy_over_polarisations_eV": 2.66, "polarisation_of_plasmon_and_onset": "along a", "lowest_plasmon_eV": 1.41, "interband_onset_eV": null, "width_of_clear_window_above_plasmon_eV": 0.15, "reflectance_percent": {"450 nm": 22, "550 nm": 24, "633 nm": 24, "650 nm": 24}, "permittivity_at_633_nm": {"ε1": 6.1, "ε2": 4.7}, "dip_in_reflectance": {"wavelength_nm": 480, "reflectance_percent": 20}, "interband_ε2": {"0.5 eV": 21, "0.75 eV": 6.6, "1 eV": 3.3, "1.25 eV": 1.5, "1.5 eV": 1.2, "2 eV": 4.7, "3 eV": 4.2, "5 eV": 6.9}, "colour_CIELAB": {"L*": 55, "a*": 2, "b*": 3, "C*": 3}, "sunlight_absorbed_by_an_opaque_piece_percent": 69, "daylight_through_a_10_nm_film_percent": 62, "width_of_hyperbolic_range_eV": 0.07, "absorption_of_a_small_sphere_in_water_um2_per_um3": {"400 to 700 nm": 9.9, "700 to 1350 nm": 14}, "mean_interband_ε2_from_800_to_2500_nm": 5.2}, "ground_state": {"method": "r²SCAN", "program": "dft", "energy_above_hull_meV_per_atom": 5, "magnetic_order": "none"}, "notes_on_the_results": {"notes": ["The free electrons' plasma energy is 2.87 eV (3.2 along a, 2.7 along b and 2.7 along c). The plasmon is given for light polarised along a, where the crystal conducts best. With the transitions between bands, the lowest plasmon lies at 1.41 eV, where that polarisation's ε₁ rises through zero and ε₂, with the free electrons' part, is 1.2. By axis, the lowest plasmons are: 1.41 eV along a, 1.15 eV along b and none under 8 eV (a zero at 1.15 eV is too damped) along c.", "Up to 8 eV, the mean ε₂ of the transitions between bands has local peaks of 4.7 at 2.1 eV, 7.9 at 4.3 eV and 8.9 at 7.6 eV. For light polarised along a, the ε₂ of the transitions between bands is already over 1 at 0.3 eV, the lowest energy that is looked at, so no onset is given. But it falls under 1 higher up. Counting only energies below 5 eV, it stays there longest from 1.35 eV, and that stretch ends at 1.56 eV. It stays under 1 from the plasmon up to 1.56 eV, which is a clear window of 0.15 eV.", "At 633 nm, depending on the polarisation, it reflects 18% along a, 28% along b and 27% along c, a contrast of 10 points.", "Between 0.5 and 5 eV, a small sphere of it in water absorbs with its most prominent peak at 1.25 eV, where its cross-section for each volume is 27 μm² per μm³ and ε is −3.3 + 2.1i for the polarisation that absorbs most. By 5 eV that cross-section has risen further, to 34. The sphere's plasmon needs ε₁ near −3.5 and a small ε₂.", "From 1.26 eV to 1.33 eV the crystal is hyperbolic: ε₁ is negative for one polarisation and positive for another, and in both larger in size than ε₂. The loss matters least at 1.29 eV, where ε is −2.4 + 1.7i along a, 2.4 + 1.9i along b and 2.3 + 1.6i along c. Its lower end is set by the positive ε₁, and just beyond it ε is 1.8 + 1.9i along b. Its upper end is set by the negative ε₁, and just beyond it ε is −1.4 + 1.4i along a."]}, "run_times": {"this_property": ["r²SCAN single point with independent-particle optics (8 atoms, 400 k-points, 200-point k-mesh for the optics, 104 bands, k·p interpolation between the k-points): 1.9 min on 4 vCPUs (AMD EPYC)."]}}